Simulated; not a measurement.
{"formula": "Ti3PO2", "space_group": "P-3m1", "property": "magnetic moments under pressure", "method": {"name": "r²SCAN, from cells of slightly less and more volume with the shape and atoms relaxed, at 0 K", "program": "dft", "known_error": "In our tests of r²SCAN on three strongly magnetic metals, the net moment's fall with pressure was within 12% of the measured one in two of them, but three times too small in YFe₂, and in 29 crystals whose d ln m/d ln V was 1 or more, another meta-GGA found no magnetic order in half, and typically differed by a factor of two in the rest."}, "notes": ["The remaining notes are on the crystal's structure and ground state.", "Without a U, r²SCAN can turn an insulating oxide or halide with moments into a metal.", "r²SCAN can give a metal moments that are too large, or that the real one lacks, and can choose the wrong order."], "caution": "The crystal's structure or ground state is in some doubt; see the notes after the results.", "values": {"log_moment_slope_with_log_volume": 4.83, "hydrostatic_bulk_modulus_GPa": 163}, "structure": {"cell": {"a": 3.187, "c": 7.95}, "sites": [["Ti", "1a", 0, 0, 0], ["Ti", "2d", "1/3", "2/3", 0.2952], ["P", "1b", 0, 0, 0.5], ["O", "2d", "1/3", "2/3", 0.8588]], "relaxed_in": "r²SCAN", "starting_structure": "a calculated one from the Materials Project"}, "ground_state": {"method": "r²SCAN", "program": "dft", "energy_above_hull_meV_per_atom": 360, "magnetic_order": "antiferromagnetic"}, "notes_on_the_results": {"notes": ["With 2% less and more volume (steps of 0.02 in ln V), and the shape and atoms relaxed, in the same magnetic order, the pressure changes by +3.35 and −3.15 GPa, which is a bulk modulus of 163 GPa. Each 1% of volume changes a by 0.37% and c by 0.25%.", "The integral of the spin density's size, which is 0.44 μB per atom, changes by −10.92% when squeezed and by +8.41% when stretched, so d ln m/d ln V is 4.83.", "The remaining notes are on the crystal's structure and ground state.", "In its magnetic order, a distortion strains the crystal by up to 0.6% and shifts atoms by up to 0.01 Å, which is averaged out in the structure that is given."]}, "run_times": {"this_property": ["r²SCAN relaxation in a fixed cell, 9 runs (12 atoms, 756 k-points, spin-polarised): from 20 s (1 step) to 43 s (3 steps) on 16 vCPUs (AMD EPYC), summing to 5.2 min."]}}